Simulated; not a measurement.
{"formula": "SrLa2S2F4", "space_group": "I4/mmm", "property": "self-trapping of a carrier as a small polaron", "of": {"carrier": "electron"}, "method": {"name": "r²SCAN supercell at one k-point, searched from several distortions in PBEsol, with the carrier's self-interaction avoided by taking its energy from an orbital of the distorted, neutral cell and its forces from a run with a twentieth of it", "program": "VASP 6.6.1, with our DFT code for the permittivities", "known_error": "In 34 cases in oxides and halides, of which only three were free holes, it agreed with measurement on whether a carrier traps itself."}, "notes": ["The remaining notes are on the crystal's structure and ground state.", "The gap in r²SCAN is typically 20 to 30% too narrow, by our tests."], "caution": "Some of these results are doubtful; see the notes after them.", "values": {"trapping_energy_eV": 0.0}, "structure": {"cell": {"a": 4.062, "c": 19.747}, "sites": [["Sr", "2a", 0, 0, 0], ["La", "4e", 0, 0, 0.345], ["S", "4e", 0, 0, 0.1966], ["F", "8g", 0, 0.5, 0.0726]], "relaxed_in": "r²SCAN", "starting_structure": "a calculated one, made by putting other elements into a structure from the Materials Project or the Crystallography Open Database and relaxing it with the learned potential PET-OMat"}, "ground_state": {"method": "r²SCAN", "program": "our DFT code", "energy_above_hull_meV_per_atom": 1, "magnetic_order": "none"}, "notes_on_the_results": {"notes": ["The supercell has 81 atoms, and its images lie 12.2 Å apart. In that cell, at one mean-value k-point, away from Γ, VASP relaxed two starting distortions with PBEsol, in which none bound the electron, and then the likeliest of them with r²SCAN. In r²SCAN, at that k-point, the undistorted cell's lowest empty orbital is 89% on La and 7% on F, counting only what lies within spheres about the atoms, which would miss much of it if it is s-like.", "No self-trapped electron was found. From the likeliest starting structure it spread too far to count as localised in both functionals, even when the forces that it exerts on the atoms were artificially increased. So the trapping energy is given as 0. A large polaron, wider than the cell, isn't ruled out.", "A starting distortion around a single atom was calculated for La, and for no other element. Much of the conduction-band bottom lies on La, whose 4f levels r²SCAN puts too low, so the result is less certain than usual."]}, "run_times": {"this_property": ["Our DFT code, r²SCAN single point (9 atoms, 64 k-points): 6 s on 4 vCPUs (Intel Xeon).", "Our DFT code, r²SCAN DFPT Γ-point phonons, permittivity and Born charges with their ground state (9 atoms, 100 k-points, further k-points of its own for the field's response): 20 s on 16 vCPUs (AMD EPYC).", "pydefect, finite-size charge corrections: 2 s on 4 vCPUs (AMD EPYC)."]}}